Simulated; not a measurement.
{"formula": "Rb2AcPuS4", "space_group": "P2/m", "property": "refractive index and optical absorption", "method": {"name": "r²SCAN+rVV10 by independent particles, moved to HSE06's gap, without excitons, local fields, phonons or spin–orbit coupling", "program": "dft", "known_error": "We have no test on magnets, and in our tests on 54 other crystals with direct gaps over 1.2 eV, it missed the refractive index measured below the gap by 3% on average."}, "notes": ["Spin–orbit coupling, which is left out, splits a partly filled f shell, and may change the gap and this spectrum markedly.", "The onsets share the error of HSE06's gap. We have no test on such magnets, and in our tests on four magnetic dioxides of actinides HSE06 missed the measured gap by 0.3 eV on average.", "Coordinates of k are in the reciprocal axes of the conventional cell.", "The remaining notes are on the crystal's structure and ground state.", "A partly filled 5f shell has several states in r²SCAN, and a calculation can end in one that is up to 0.1 eV per atom above the lowest, with another gap and another ranking of the magnetic orders.", "r²SCAN puts the filled 5f levels of plutonium too high and the empty ones too low, so the real gap may be much wider than r²SCAN's.", "With spin–orbit coupling a gap in r²SCAN+rVV10 is usually too narrow, so it needn't be nearer the real one than the gap without.", "r²SCAN+rVV10 can choose the wrong magnetic order, or give one to a crystal that really has none."], "caution": "Some of these results are doubtful; see the notes after them.", "structure": {"cell": {"a": 7.435, "b": 4.317, "c": 7.998, "beta": 108.14}, "sites": [["Rb", "1a", 0, 0, 0], ["Rb", "1e", 0.5, 0.5, 0], ["Ac", "1f", 0, 0.5, 0.5], ["Pu", "1g", 0.5, 0, 0.5], ["S", "2m", 0.2483, 0, 0.7045], ["S", "2n", 0.2808, 0.5, 0.3027]], "relaxed_in": "r²SCAN+rVV10", "starting_structure": "a calculated one from the Alexandria database"}, "values": {"refractive_index_at_long_wavelengths": 2.05, "electronic_permittivity": 4.22, "refractive_index_at_589_nm": 2.13, "refractive_index_at_589_nm_by_polarisation": {"nearly perpendicular to the ab plane": 2.02, "at 4° from a": 2.17, "along b": 2.2}, "birefringence_at_long_wavelengths": 0.137, "birefringence_at_589_nm": 0.179, "abbe_number": null, "onset_of_direct_absorption_at_1_per_μm_eV": 3.02, "onset_above_band_gap_eV": 0.59, "onset_of_direct_absorption_at_10_per_μm_eV": 4.22, "direct_absorption_at_589_nm_per_μm": 0, "efficiency_of_an_ideal_solar_cell_0.5_μm_thick_by_direct_absorption_percent": 6.0}, "ground_state": {"method": "r²SCAN+rVV10", "program": "dft", "energy_above_hull_meV_per_atom": 14, "magnetic_order": "ferromagnetic", "kind_of_order_is_decided_in_this_method": false}, "notes_on_the_results": {"notes": ["Every transition is moved up by 1.66 eV, which makes the least direct gap 2.48 eV, as in HSE06. The band gap in HSE06 is 2.43 eV, and without phonons nothing is absorbed between the two.", "The transition across r²SCAN+rVV10's least direct gap, at the zone-boundary point k = (0.5, 0.5, 0), is forbidden or nearly so: its Kane energy 2|p|²/m is under 0.01 eV. No transition at that point up to 3.0 eV higher has a mean Kane energy of 1 eV.", "Direct absorption that is under 1 per μm, but can still matter in a thick piece, begins at the least direct gap of 2.48 eV.", "Some polarisation reaches 1 per μm at 2.69 eV, and at 3.22 eV all of them do, a spread of 0.53 eV. The first polarisation lies along b and the last nearly perpendicular to the ab plane, 90° apart. In between, the strongest absorption falls back to 0.98 per μm, at 2.80 eV.", "Up to 9 eV, the mean ε₂, smoothed by 0.1 eV, has a peak of 1.8 at 4.5 eV.", "The mean index rises by 0.0737 from 656 to 486 nm, for an Abbe number of 15.4, which doesn't count, since the crystal absorbs at or near those wavelengths.", "Sunlight (AM1.5G) offers 7.1 mA/cm² above the band gap of 2.43 eV, of which a film 500 nm thick on a mirror, with no reflection at its front, absorbs 3.1. With only the radiative loss of a perfect absorber with that gap, a film's efficiency would be 6.0%. That is as uncertain as the absorption near the edge.", "The shift exceeds the gap that it corrects, so the strength of the absorption near the edge is uncertain. Where that absorption is strong, the index is uncertain too, even at long wavelengths. In a magnet one shift for all transitions is crude, and those within an ion's own shell, which colour many such crystals, are missing. With Pu, spin–orbit coupling could lower the edge by anything from almost nothing to about 1.2 eV, and no value from this spectrum is corrected for that. If p, d or f levels of Pu form a band edge, spin–orbit coupling mixes them, which can brighten a weak or forbidden transition, though not one that parity forbids, and can shrink the spread between polarisations. r²SCAN+rVV10 misplaces the f levels of Pu, so the transitions from or to them are unreliable.", "The remaining notes are on the crystal's structure and ground state.", "The ground state's moments on plutonium are the spins alone, without the orbital moments that spin–orbit coupling brings. The real moments on plutonium, and their order, may be quite different, or they may vanish.", "The magnetic order is undecided, since the lowest states are too close to rank with confidence."]}, "run_times": {"this_property": ["HSE06 single point with band energies, 2 runs (8 atoms, 45 k-points, bands at 8 k-points, spin-polarised): 16 to 39 min each on 16 vCPUs (Intel Xeon).", "PBEsol+U single point, 2 runs (8 atoms, 12 k-points, spin-polarised): 10 to 15 s each on 4 vCPUs (Intel Xeon).", "PBEsol+U search for the lowest filling of the orbitals (8 atoms, 12 k-points, spin-polarised, light settings): 72 s on 4 vCPUs (Intel Xeon).", "r²SCAN+rVV10 single point with independent-particle optics, 2 runs (8 atoms, 160 k-points, spin-polarised): 1.7 min (1 k-point for the optics, 38 empty bands) and 8.2 min (68 empty bands, k·p interpolation between the k-points) on 16 vCPUs (Intel Xeon).", "Together these used 17 vCPU-hours."]}}